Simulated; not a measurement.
{"material": "amorphous SiO₂/largely crystalline HfO₂ with an oxide layer of V", "family": "dipole layers between amorphous silica and largely crystalline hafnia", "design": {"dopant": "V", "codopant": null, "share": 50}, "added_cations_1e14_per_cm2": {"V": 7.26}, "method": "Learned potentials made this structure. NEP89 quenched the two films, and PET-MAD relaxed them, and then, with every mass set to 25 u, melted the middle of the stack at 5000 K, held it at 3200 K for 4.5 ps, cooled it to 1400 K in 9 ps and then to 100 K, and relaxed it. r²SCAN at 500 eV (PAW, Γ point, dipole correction) then relaxed it for up to 12 steps, towards 0.12 eV/Å. Atoms tagged 0 stayed where the potentials put them, and those tagged 2 moved as one body. The undoped stacks' and crystalline oxides' values were calculated beforehand in the DFT code, with the same PAW files. A threshold shift is the vacuum step of a blank, which is the same stack with a layer of HfO₂, less this stack's.", "check_against_measurements": "This method missed its check: for six elements, differences between mean shifts were 0.32 V off, where 0.25 was allowed and predicting no change gives 0.44. That supports a large change's direction, and not its size. The other quantities are unchecked. No measured shift was compared for V.", "limits": "There is no silicon channel, gate metal or fixed charge, and the layer was put at the interface by hand. The potentials have no explicit long-range electrostatics. PET-MAD's energies favour large dipoles more than r²SCAN's do, so it probably exaggerates differences between layers. The slab's free faces can set its gap. The melt's height is fixed by an assumed volume for each oxide, which the added thickness mostly repeats.", "note": "This is one small glass. Its step scatters from glass to glass by 0.6 to 1.2 V, depending on the layer, so only the mean of many is a prediction. A state's shares are as the DFT code divides it among the atoms, and another division would give other shares.", "zero_of_the_shifts": "The blank only adds HfO₂ to HfO₂, which should shift nothing, yet its vacuum step lies 0.26 ± 0.05 V from that of the stack with no layer, for an unknown cause. So the zero of these shifts is unsure by about that much, and those from the blank were mostly more negative than the measured ones.", "threshold_shift_of_all_cells_V": {"mean": -0.254, "standard_error": 0.067, "cells": 125, "mean_from_the_stack_with_no_layer": 0.003}, "r2SCAN": {"vacuum_step_hafnia_less_silica_eV": -3.761, "slab_gap_eV": 0.633, "highest_filled_state_shares": {"O": 0.94, "Si": 0.05, "Hf": 0.0, "V": 0.0}, "lowest_empty_state_shares": {"O": 0.26, "Si": 0.0, "Hf": 0.03, "V": 0.71}, "threshold_shift_V": 2.066, "largest_force_left_eV_per_angstrom": 0.11, "dopants": {"V": {"effective_coordination_number": 3.81, "oxygen_bond_angstrom": 1.71, "share_of_its_oxygens_on_Si": 0.11, "share_of_its_oxygens_on_Hf": 0.68}}, "Si_O_Si_bridges": 46, "oxygens_on_one_Si": 5, "O_O_bonds": 0}, "structure_from_the_learned_potentials": {"cell_angstrom": [10.5, 10.5, 30.0], "elements": "O O O O O Si Si O O O O O O O Si O O Si O O O Si Si Si Si O O Si O O O Si O Si O O O O O O O Si O O O Si O Si O O Si Si O O Si O Si O O Si Si O O O Si O Si O O Si O Si O O O O Hf Hf O Hf Hf O O O O O O O O Hf O O Hf Hf O Hf O Hf Hf O O O Hf O Hf Hf O Hf O Hf O O O O Hf O Hf Hf O Hf O Hf O Hf O O O O O O O O O O O O O O O Hf Hf Hf O O O O V O V O O V O O V O O O O O V V O O O O O V O O V O", "tags": "0001000011000001111000010111010011111001001001101011111011010011100111102112122122111112222121222111112112221121221212221112111222121122212121121111111111111111111111111111", "positions_angstrom": [[8.595, 2.858, 5.249], [7.49, 2.323, 7.559], [4.572, 2.184, 7.843], [6.71, 6.727, 12.744], [8.938, 7.068, 8.5], [7.246, 3.088, 6.15], [4.482, 1.883, 6.254], [7.182, 4.684, 6.432], [7.414, 4.12, 12.162], [5.153, 10.472, 9.264], [0.291, 10.341, 7.913], [3.583, 8.041, 5.797], [9.866, 8.601, 6.207], [5.073, 6.066, 6.361], [10.054, 2.414, 5.851], [10.233, 4.808, 11.732], [2.18, 5.719, 12.037], [4.525, 1.504, 9.308], [3.784, 0.531, 12.235], [5.875, 2.416, 5.57], [7.478, 7.368, 6.398], [3.532, 6.531, 6.401], [8.811, 2.454, 8.481], [4.017, 9.434, 12.202], [6.568, 6.095, 6.935], [8.767, 3.565, 9.638], [2.987, 0.917, 9.559], [4.224, 2.076, 12.083], [2.935, 6.519, 7.921], [3.411, 4.766, 9.91], [10.207, 0.818, 5.513], [3.209, 9.513, 6.384], [3.024, 3.175, 11.996], [9.807, 8.919, 11.707], [10.221, 10.374, 12.352], [9.264, 2.47, 11.989], [8.977, 1.114, 9.377], [2.65, 5.409, 5.587], [6.499, 6.269, 8.556], [5.036, 2.27, 10.643], [4.184, 0.282, 6.009], [2.167, 3.931, 6.128], [1.076, 5.895, 9.7], [8.343, 9.506, 8.026], [10.048, 2.59, 7.461], [7.723, 6.693, 9.538], [4.86, 5.068, 12.061], [9.527, 10.202, 8.923], [8.293, 5.712, 10.618], [0.786, 3.398, 5.425], [3.372, 4.712, 11.542], [9.53, 1.245, 12.949], [9.882, 9.226, 10.129], [3.436, 8.95, 10.726], [0.716, 6.022, 11.315], [2.064, 4.099, 7.762], [3.605, 9.886, 9.408], [3.16, 8.848, 13.463], [1.741, 9.798, 5.789], [8.794, 4.128, 11.216], [8.673, 8.107, 7.231], [3.147, 9.31, 7.987], [0.206, 7.533, 11.814], [5.6, 9.055, 12.309], [6.882, 8.096, 11.927], [3.262, 2.797, 5.723], [2.335, 5.307, 8.833], [6.991, 7.93, 10.327], [6.201, 4.777, 14.347], [6.34, 5.158, 12.77], [8.328, 8.705, 12.358], [0.245, 10.005, 6.323], [4.026, 2.786, 24.685], [2.53, 8.676, 16.351], [1.204, 3.662, 18.597], [1.585, 2.786, 24.745], [7.079, 0.838, 20.603], [2.734, 4.535, 24.32], [9.234, 8.035, 22.731], [9.406, 8.091, 20.599], [0.146, 6.284, 23.221], [9.275, 9.79, 24.681], [6.469, 4.416, 19.479], [2.578, 6.084, 20.242], [0.309, 9.935, 17.294], [2.779, 3.424, 20.76], [0.951, 0.994, 19.264], [9.274, 2.789, 24.683], [6.833, 2.787, 24.738], [2.733, 1.035, 24.318], [6.514, 1.038, 22.92], [9.239, 8.323, 18.554], [7.98, 4.537, 24.312], [4.554, 4.461, 20.586], [1.584, 9.783, 24.744], [0.147, 2.787, 23.215], [9.237, 1.043, 22.727], [1.09, 4.668, 20.481], [2.186, 1.481, 20.763], [5.557, 9.911, 21.134], [3.893, 4.668, 18.61], [8.109, 0.656, 13.745], [2.733, 8.034, 24.321], [8.794, 0.549, 19.017], [2.42, 8.263, 20.814], [5.395, 6.287, 23.211], [6.51, 4.538, 22.921], [7.981, 8.036, 24.313], [5.41, 6.206, 21.175], [2.279, 10.207, 18.123], [3.986, 1.038, 22.733], [3.448, 4.864, 14.666], [6.834, 6.288, 24.736], [4.027, 9.79, 24.69], [8.042, 4.637, 20.792], [3.985, 8.041, 22.734], [3.164, 6.759, 18.239], [7.983, 1.038, 24.31], [1.262, 1.036, 22.929], [0.149, 9.785, 23.214], [7.866, 6.689, 20.589], [9.889, 2.419, 19.042], [9.657, 4.507, 19.707], [5.396, 2.787, 23.212], [5.756, 3.594, 16.951], [8.291, 3.132, 17.856], [0.175, 6.435, 21.149], [1.26, 4.538, 22.934], [1.586, 6.284, 24.751], [4.029, 6.287, 24.687], [2.881, 10.136, 20.312], [6.834, 9.788, 24.739], [1.842, 8.249, 18.856], [2.079, 0.879, 16.294], [9.231, 4.543, 22.728], [3.982, 4.541, 22.731], [9.275, 6.286, 24.692], [7.898, 9.419, 20.76], [1.262, 8.031, 22.932], [6.142, 8.092, 20.402], [5.395, 9.788, 23.215], [4.914, 3.54, 15.038], [6.557, 8.717, 18.431], [6.511, 8.038, 22.922], [1.343, 6.999, 14.56], [8.376, 10.19, 16.35], [2.88, 3.291, 18.057], [4.75, 7.282, 17.07], [7.177, 0.229, 15.14], [2.025, 5.804, 16.959], [4.233, 7.915, 19.729], [6.678, 3.102, 18.238], [5.008, 2.38, 13.458], [0.644, 9.647, 14.814], [5.423, 8.844, 17.139], [8.223, 2.554, 20.592], [6.397, 1.536, 15.633], [10.49, 1.58, 14.286], [0.446, 9.328, 21.104], [4.297, 9.962, 17.673], [9.199, 9.844, 17.845], [1.948, 8.594, 14.77], [6.271, 1.538, 18.889], [3.239, 1.766, 18.784], [0.424, 2.709, 21.092], [5.441, 2.777, 21.187], [3.162, 3.12, 16.47], [0.479, 0.875, 15.816], [10.228, 1.848, 16.978], [0.775, 4.32, 15.031], [1.897, 5.406, 15.227], [6.064, 9.347, 15.55]]}, "structure_after_r2SCAN": {"cell_angstrom": [10.5, 10.5, 30.0], "elements": "O O O O O Si Si O O O O O O O Si O O Si O O O Si Si Si Si O O Si O O O Si O Si O O O O O O O Si O O O Si O Si O O Si Si O O Si O Si O O Si Si O O O Si O Si O O Si O Si O O O O Hf Hf O Hf Hf O O O O O O O O Hf O O Hf Hf O Hf O Hf Hf O O O Hf O Hf Hf O Hf O Hf O O O O Hf O Hf Hf O Hf O Hf O Hf O O O O O O O O O O O O O O O Hf Hf Hf O O O O V O V O O V O O V O O O O O V V O O O O O V O O V O", "tags": "0001000011000001111000010111010011111001001001101011111011010011100111102112122122111112222121222111112112221121221212221112111222121122212121121111111111111111111111111111", "positions_angstrom": [[8.595, 2.858, 5.249], [7.49, 2.323, 7.559], [4.572, 2.184, 7.843], [6.832, 6.787, 12.719], [8.938, 7.068, 8.5], [7.246, 3.088, 6.15], [4.482, 1.883, 6.254], [7.182, 4.684, 6.432], [7.556, 4.117, 12.155], [5.237, 10.448, 9.187], [0.291, 10.341, 7.913], [3.583, 8.041, 5.797], [9.866, 8.601, 6.207], [5.073, 6.066, 6.361], [10.054, 2.414, 5.851], [10.294, 4.897, 11.739], [2.29, 5.7, 12.058], [4.603, 1.474, 9.271], [3.925, 0.557, 12.271], [5.875, 2.416, 5.57], [7.478, 7.368, 6.398], [3.532, 6.531, 6.401], [8.811, 2.454, 8.481], [4.23, 9.48, 12.159], [6.568, 6.095, 6.935], [8.807, 3.6, 9.608], [3.086, 0.88, 9.614], [4.398, 2.085, 12.019], [2.935, 6.519, 7.921], [3.44, 4.768, 9.893], [10.207, 0.818, 5.513], [3.209, 9.513, 6.384], [3.203, 3.188, 12.001], [9.964, 8.933, 11.671], [10.469, 10.388, 12.251], [9.515, 2.539, 11.886], [8.976, 1.114, 9.392], [2.65, 5.409, 5.587], [6.499, 6.269, 8.556], [5.17, 2.248, 10.579], [4.184, 0.282, 6.009], [2.167, 3.931, 6.128], [1.119, 5.925, 9.721], [8.343, 9.506, 8.026], [10.048, 2.59, 7.461], [7.732, 6.702, 9.519], [5.006, 5.112, 11.979], [9.527, 10.202, 8.923], [8.318, 5.745, 10.615], [0.786, 3.398, 5.425], [3.499, 4.726, 11.51], [9.856, 1.308, 12.785], [9.91, 9.197, 10.1], [3.622, 8.942, 10.73], [0.83, 6.054, 11.33], [2.064, 4.099, 7.762], [3.699, 9.86, 9.378], [3.438, 8.813, 13.444], [1.741, 9.798, 5.789], [8.895, 4.182, 11.159], [8.673, 8.107, 7.231], [3.147, 9.31, 7.987], [0.384, 7.58, 11.823], [5.819, 9.172, 12.311], [7.048, 8.154, 11.911], [3.262, 2.797, 5.723], [2.335, 5.307, 8.833], [7.081, 7.977, 10.32], [6.38, 4.855, 14.283], [6.491, 5.21, 12.687], [8.499, 8.743, 12.37], [0.245, 10.005, 6.323], [4.542, 2.949, 24.435], [2.876, 8.565, 16.314], [1.679, 3.771, 18.394], [2.101, 2.948, 24.496], [7.63, 0.947, 20.379], [3.25, 4.698, 24.07], [9.75, 8.197, 22.481], [9.928, 8.234, 20.336], [0.662, 6.447, 22.971], [9.791, 9.953, 24.431], [6.959, 4.566, 19.211], [3.078, 6.206, 19.976], [0.748, 10.072, 17.126], [3.277, 3.575, 20.489], [1.44, 1.135, 19.037], [9.79, 2.952, 24.434], [7.349, 2.95, 24.488], [3.249, 1.198, 24.069], [7.03, 1.2, 22.67], [9.686, 8.429, 18.306], [8.496, 4.699, 24.062], [5.027, 4.656, 20.301], [2.101, 9.946, 24.494], [0.664, 2.949, 22.965], [9.753, 1.206, 22.478], [1.572, 4.814, 20.244], [2.68, 1.617, 20.506], [6.068, 10.051, 20.89], [4.38, 4.81, 18.33], [8.44, 0.789, 13.607], [3.25, 8.196, 24.071], [9.318, 0.671, 18.809], [2.939, 8.382, 20.575], [5.912, 6.45, 22.961], [7.026, 4.7, 22.671], [8.497, 8.199, 24.063], [5.92, 6.363, 20.93], [2.744, 10.318, 17.895], [4.502, 1.2, 22.484], [3.697, 4.82, 14.481], [7.35, 6.45, 24.487], [4.543, 9.952, 24.441], [8.505, 4.789, 20.535], [4.501, 8.204, 22.484], [3.534, 6.954, 17.893], [8.499, 1.2, 24.061], [1.778, 1.199, 22.68], [0.665, 9.947, 22.964], [8.381, 6.833, 20.369], [10.381, 2.564, 18.778], [10.138, 4.657, 19.473], [5.912, 2.949, 22.962], [6.159, 3.549, 16.806], [8.754, 3.219, 17.591], [0.704, 6.604, 20.905], [1.776, 4.7, 22.684], [2.103, 6.447, 24.502], [4.546, 6.45, 24.438], [3.37, 10.265, 20.092], [7.351, 9.95, 24.489], [2.24, 8.389, 18.703], [2.556, 0.878, 16.007], [9.747, 4.706, 22.479], [4.499, 4.704, 22.481], [9.791, 6.449, 24.442], [8.406, 9.536, 20.516], [1.778, 8.194, 22.682], [6.629, 8.234, 20.132], [5.912, 9.951, 22.965], [5.217, 3.506, 14.91], [7.045, 8.807, 18.187], [7.028, 8.201, 22.672], [1.569, 7.028, 14.491], [8.79, 10.387, 16.156], [3.352, 3.424, 17.87], [5.215, 7.319, 16.81], [7.526, 0.279, 14.946], [2.424, 5.798, 16.773], [4.709, 8.045, 19.455], [7.161, 3.16, 18.056], [5.291, 2.402, 13.326], [0.969, 9.671, 14.708], [5.89, 8.871, 16.897], [8.704, 2.702, 20.337], [6.624, 1.507, 15.447], [10.898, 1.623, 14.076], [0.916, 9.503, 20.892], [4.732, 9.996, 17.366], [9.634, 9.959, 17.616], [2.236, 8.57, 14.707], [6.774, 1.583, 18.689], [3.723, 1.877, 18.562], [0.923, 2.865, 20.863], [5.932, 2.991, 20.947], [3.523, 3.146, 16.288], [0.925, 0.95, 15.591], [10.755, 1.985, 16.755], [1.05, 4.296, 14.938], [2.182, 5.384, 15.046], [6.556, 9.298, 15.319]]}, "run_times": ["melt and quench of 2 cells with the learned potential PET-MAD, 64 runs (172 atoms): 2,081 to 5,936 s each on 4 vCPUs (AMD EPYC, Intel Xeon).", "r²SCAN relaxation, 128 runs (172 atoms): 104 to 733 s each on 16 vCPUs (AMD EPYC, Intel Xeon).", "HSE06 single point, 4 runs (172 atoms): 557 to 805 s each on 16 vCPUs (AMD EPYC)."]}